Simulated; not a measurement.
{"formula": "CaCl2", "space_group": "P4_2/mnm", "property": "orbital make-up of the electronic states", "method": {"name": "r²SCAN+rVV10, with Löwdin's projections of the states", "program": "our DFT code", "known_error": "In our tests on 61 crystals, our DFT code and VASP agreed within 0.05 eV on a centre and 1 point on a share nine times in ten, but another choice of orbitals often changes a share by 10 to 60% of itself, and typically moves a centre by 0.1 eV, or by 0.3 for an early metal's d and 0.7 for a metal's p."}, "notes": ["Our DFT code projects the states on free atoms' orbitals, made orthogonal by Löwdin's method, and our own script averages over energy, so counts and shares are approximate.", "A shell's centre is the mean energy of the middle 80% of its filled states, over all its element's atoms, and its marks are the means around their 10% and 90% points. Its count includes its share of the bonds, so a formally empty shell has one too.", "Energies are from the valence-band top, and states are counted down to −17 eV. A shell may have gaps between its marks, so its centre is a mean and needn't be a level. Weight in a distant band can pull a mark far out, and the centre too.", "The shares of the highest filled and the lowest empty state are means over any states that are degenerate with them. Those within 0.3 eV can differ, since a flatter band nearby can outweigh that state.", "The rest of the states lies in shells that aren't named, such as most elements' outer s, or in no orbital, as between the atoms. Most metals' empty p shells aren't projected on, so their neighbours' counts and shares take in part of that weight.", "The empty d shell of Ca is projected on for the shares, and not for the counts.", "The d shell of Ca is wide enough to take in part of the neighbours' states, so its weight in the filled states can be too high.", "The remaining notes are on the crystal's structure and ground state.", "A measured crystal that otherwise matches it is reported with a distortion to a lower symmetry, which the calculated one lacks.", "A real form can lie above another if it is made at high pressure or temperature. DFT can also misrank two forms, as r²SCAN puts rutile above anatase, and hcp Co above bcc.", "The gap of a halide in r²SCAN+rVV10 is typically 25 to 35% too narrow, by our tests."], "caution": "The crystal's structure or ground state is in some doubt; see the notes after the results.", "structure": {"cell": {"a": 6.365, "c": 4.147}, "sites": [["Ca", "2a", 0, 0, 0], ["Cl", "4f", 0.3026, 0.3026, 0]], "relaxed_in": "r²SCAN+rVV10", "starting_structure": "a calculated one from the Materials Project"}, "values": {"filled_shells": {"Cl 3p": {"electrons_per_atom": 5.8, "centre_eV": -1.25, "lower_mark_eV": -2.2, "upper_mark_eV": -0.5}}, "shares_within_0.3_eV_of_the_valence_band_top_percent": {"Cl 3p": 99}, "shares_within_0.3_eV_of_the_conduction_band_bottom_percent": {"Ca 3d": 82, "Cl 3p": 3, "the rest": 16}, "shares_of_the_highest_filled_state_percent": {"Cl 3p": 100}, "shares_of_the_lowest_empty_state_percent": {"Ca 3d": 82, "Cl 3p": 2, "the rest": 16}}, "ground_state": {"method": "r²SCAN+rVV10", "program": "our DFT code", "energy_above_hull_meV_per_atom": 13, "magnetic_order": "none"}, "notes_on_the_results": {"notes": ["The remaining notes are on the crystal's structure and ground state.", "The crystal lies 13 meV per atom above another structure of this formula, one built by analogy in space group Pbca."]}, "run_times": {"this_property": ["Our DFT code, r²SCAN+rVV10 single point with density of states, 2 runs (6 atoms, 96 k-points, 1,134-point k-mesh for the density of states): 7 s each on 16 vCPUs (AMD EPYC).", "Of these, the runs added for the analysis of the shells (methods run: r²SCAN+rVV10) used 1.9 vCPU-minutes.", "Of these, the runs added for the analysis of the band edges (methods run: r²SCAN+rVV10) used 1.9 vCPU-minutes.", "A calculation may also rest on runs that weren't added for it."]}}